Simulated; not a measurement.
{"formula": "BeS", "space_group": "F-43m", "property": "Seebeck coefficient against doping and temperature", "of": {"carriers": "electrons"}, "method": {"name": "Boltzmann equation at a constant relaxation time, on r²SCAN's bands with spin–orbit coupling", "program": "The DFT code and BoltzTraP2 26.3.1", "known_error": "In our only tests with gaps over 1 eV in r²SCAN, on three oxides and TiCoSb, whose gaps reach 2.2 eV, it fell short of all 14 measured coefficients, typically by a third."}, "notes": ["BoltzTraP2 interpolated the bands from 173 k-points that symmetry leaves distinct, and misses further points near the edges by about 1 meV.", "Each mass is that of one parabolic band with as many electrons and the same conductivity or Seebeck coefficient.", "While one sign of carrier conducts, the coefficient depends on how the relaxation time changes with energy, and not on its length. The second set of values has scattering in proportion to the density of states, which in doped crystals missed measurements by more, nearly always falling short, and sometimes had the wrong sign.", "The highest power factor is sought among the dopings of 10¹⁷ to 10²¹ per cm³ that give the coefficient the carriers' own sign, and leave the Fermi level within 0.5 eV of the gap.", "Doping only moves the Fermi level in the static crystal's bands, which is crude at 10²¹ per cm³. Phonon drag and polarons are left out, and whether the crystal can be so doped or so heated isn't calculated.", "The remaining notes are on the crystal's structure and ground state.", "The gap in r²SCAN is typically 20 to 30% too narrow, by our tests."], "values": {"net_doping_per_cm3": [1e+18, 1e+19, 1e+20, 1e+21], "seebeck_coefficient_microvolt_per_K": {"300 K": [-471, -276, -107, -27], "600 K": [-561, -364, -178, -53], "900 K": [-615, -417, -226, -78]}, "seebeck_coefficient_with_scattering_by_density_of_states_microvolt_per_K": {"300 K": [-422, -230, -76, -14], "600 K": [-512, -316, -136, -28], "900 K": [-565, -367, -179, -44]}, "conductivity_over_relaxation_time_1e18_per_ohm_m_s": {"300 K": [0.076, 0.75, 7.4, 65], "600 K": [0.073, 0.73, 7.2, 65], "900 K": [0.071, 0.71, 7.0, 64]}, "fermi_level_above_the_conduction_band_bottom_eV": {"300 K": [-0.08, -0.01, 0.08, 0.4], "600 K": [-0.21, -0.09, 0.06, 0.39], "900 K": [-0.36, -0.18, 0.02, 0.38]}, "conductivity_mass_in_electron_masses": {"300 K": [0.37, 0.37, 0.38, 0.43], "600 K": [0.38, 0.38, 0.39, 0.44], "900 K": [0.39, 0.4, 0.4, 0.44]}, "seebeck_mass_in_electron_masses": {"300 K": [0.84, 0.84, 0.84, 0.89], "600 K": [0.85, 0.85, 0.85, 0.9], "900 K": [0.85, 0.86, 0.86, 0.9]}, "highest_power_factor_over_relaxation_time_1e10_W_per_m_K2_s": {"300 K": 8.7, "600 K": 24, "900 K": 44}, "doping_at_that_power_factor_per_cm3": {"300 K": 7e+19, "600 K": 2e+20, "900 K": 4e+20}, "seebeck_coefficient_at_that_power_factor_microvolt_per_K": {"300 K": -131, "600 K": -135, "900 K": -134}, "gap_of_these_bands_eV": 3.56}, "structure": {"cell": {"a": 4.869}, "sites": [["Be", "4a", 0, 0, 0], ["S", "4c", 0.25, 0.25, 0.25]], "relaxed_in": "r²SCAN", "starting_structure": "a measured one from the Crystallography Open Database"}, "ground_state": {"method": "r²SCAN", "program": "dft", "energy_above_hull_meV_per_atom": 0, "magnetic_order": "none"}, "notes_on_the_results": {"notes": ["The bands have a gap of 3.56 eV, against a gap of 3.59 eV without spin–orbit coupling.", "Within 0.3 eV of their bottom, the conduction bands have minima at X (3 valleys). Valleys with a barrier of under 15 meV between them count as one."]}, "run_times": {"this_property": ["r²SCAN+SOC single point with band energies, 3 runs (2 atoms, 7×7×7 k-mesh): from 5 s (bands at 56 k-points) to 5 s (bands at 70 k-points) on 4 vCPUs (AMD EPYC), summing to 15 s.", "BoltzTraP2, band interpolation and Boltzmann transport (2 atoms, 8 bands, 173 irreducible k-points): 12 s on 4 vCPUs (Intel Xeon).", "BoltzTraP2, band interpolation and search for valleys (2 atoms, 8 bands, 173 irreducible k-points): 9 s on 4 vCPUs (Intel Xeon).", "Together these used 2.4 vCPU-minutes."]}}